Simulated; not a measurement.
{"formula": "RbMnSb", "space_group": "P4/nmm", "property": "lattice thermal conductivity", "of": {"temperature_K": 600}, "method": {"name": "the phonons' Boltzmann equation with three-phonon, four-phonon and isotope scattering but none by spins, and wave-like tunnelling between branches, on forces from r²SCAN+rVV10", "program": "The DFT code, phono3py 4.13 and FourPhonon 1.3, with our own scripts for the force constants", "known_error": "In our tests near 300 K, some in PBEsol, crystals that were too anharmonic for this method or had imaginary modes came out at 0.3 to 4 times the measured value."}, "notes": ["The forces are those of the antiferromagnetic state that was calculated, at 0 K. Heat that the spins carry is left out, and so is their scattering of phonons. That scattering would lower the lattice's part, above all where the spins are disordered. In our test at 300 K, MnF₂, MnO and MnTe, and NiO and Fe₂O₃ with a U, came out at 0.7 to 1.4 times their measured conductivities, but Cr₂O₃ at 3.4 times.", "Wavevectors q are in the reciprocal axes of the conventional cell.", "The values leave out spin–orbit coupling.", "The remaining notes are on the crystal's structure and ground state.", "Without a U, the gap in r²SCAN+rVV10 of a compound with moments on an open d shell can be several times too narrow.", "With spin–orbit coupling a gap in r²SCAN+rVV10 is usually too narrow, so it needn't be nearer the real one than the gap without.", "r²SCAN+rVV10 can choose the wrong magnetic order, or give one to a crystal that really has none."], "caution": "Some of these results are doubtful; see the notes after them.", "structure": {"origin_choice": 2, "cell": {"a": 4.694, "c": 8.447}, "sites": [["Rb", "2c", 0.25, 0.25, 0.3524], ["Mn", "2a", 0.75, 0.25, 0], ["Sb", "2c", 0.25, 0.25, 0.8187]], "relaxed_in": "r²SCAN+rVV10", "starting_structure": "a measured one from the Crystallography Open Database"}, "values": {"conductivity_W_per_m_K": null}, "ground_state": {"method": "r²SCAN+rVV10", "program": "dft", "energy_above_hull_meV_per_atom": 0, "magnetic_order": "antiferromagnetic"}, "notes_on_the_results": {"notes": ["The conductivity isn't settled, since in displacements as large as thermal motion's at 600 K the cubic forces are 33.3% of the harmonic ones, and we trust force constants of the lattice at rest only up to 30%. Its phonons' widths are on average 3.1% of their frequencies. The fitted force constants give no imaginary phonon.", "The solution itself came to 1.59 W/(m K), as a mean over directions. That and the figures below may be far off, and count as no values. In our tests, crystals that were too anharmonic mostly came out at 0.4 to 0.9 times their measured conductivities, but CuI at 4 times. The force constants were fitted to the forces in 54 randomly displaced supercells, with Born charges found by perturbation theory with PBEsol+U, on the crystal as relaxed in that, with a U of 3.9 eV on Mn.", "By direction, the solution came to 2.04 W/(m K) in the plane of a and b, and 0.69 along c.", "The heat capacity is 1.33 MJ/(m³ K). In displacements as large as classical thermal motion's, the cubic forces are 33% of the harmonic ones. The strongest bonds set that figure, which says little of a loosely held atom. Over all the modes, most of which carry little heat, the phonons' widths are on average 3.1% of their frequencies, and would be 1.9% without four-phonon scattering. Four-phonon collisions make 16% of the scattering of those that carry the heat.", "Half of the heat is carried by phonons below 42 cm⁻¹, and nine tenths below 85, in a spectrum that reaches 196 and whose widest gap runs from 128 to 143. Half is carried by free paths of over 13 nm, in modes that hold 2.8% of the heat capacity. Half is carried by phonons that are faster than 1.6 km/s, and half by those that live longer than 7.5 ps. These medians follow whichever modes still carry the heat, so more scattering can raise them. Those figures are of the mean over directions. In the worst one, half of the heat is carried by modes that hold 0.69% of the heat capacity, and the carriers' velocities have a median component that way of 0.82 km/s, and their lifetimes a median of 8.9 ps. In the best, those are 1.9%, 1.3 km/s and 7.4 ps.", "By frequency, in steps of 10 cm⁻¹ from zero, the shares of the heat are 4, 17, 12, 15, 15, 12, 6, 7, 5 and 3%, with 4% above 100. By branch, counted from the lowest at each wavevector, the first 6 carry 29, 24, 25, 2, 4 and 4%, and the other 12 together 12%.", "These are the 8 modes with the largest shares of the heat on this mesh of 2,025 wavevectors, each with its number of equivalent wavevectors, its frequency, speed and lifetime, and their joint share: branch 3 at q = (1/15, 0, 1/9), ×8, 19 cm⁻¹, 3.1 km/s, 30 ps, 2.6%; branch 3 at q = (1/15, 0, 0), ×4, 17 cm⁻¹, 3.5 km/s, 36 ps, 2.4%; branch 1 at q = (1/15, 0, 0), ×4, 7 cm⁻¹, 1.5 km/s, 160 ps, 2.0%; branch 1 at q = (1/15, 0, 1/9), ×8, 11 cm⁻¹, 1.8 km/s, 45 ps, 1.3%; branch 2 at q = (1/15, 0, 1/9), ×8, 12 cm⁻¹, 2.0 km/s, 31 ps, 1.2%; branch 2 at q = (1/15, 1/15, 2/9), ×8, 20 cm⁻¹, 2.0 km/s, 36 ps, 1.1%; branch 2 at q = (1/15, 1/15, 1/9), ×8, 17 cm⁻¹, 2.2 km/s, 25 ps, 1.0%; branch 2 at q = (1/15, 0, 0), ×4, 11 cm⁻¹, 2.2 km/s, 35 ps, 1.0%. The modes nearest Γ also stand for the longer waves that the mesh misses, so their shares, and those of the lowest frequencies, depend on the mesh. The four-phonon rates are sampled at random, so the lifetime and share of a mode that is scattered mostly that way can be far off.", "It would be 23% higher without four-phonon scattering, the same with one isotope of each element, and 2% lower by relaxation times, which treat every collision as resisting the flow. Tunnelling between modes gives 5% of it, or 0.08 W/(m K), which is left out of the shares of the heat above. Our own correction for the longest sound waves, which phono3py's mesh samples poorly, gives 7% of the conductivity. In grains of 100 nm, whose walls scatter every phonon, it is 1.29 W/(m K), or 81% as much. That includes 0.08 W/(m K) of tunnelling, which was calculated again with the walls' scattering added to the modes' widths. Of the heat in those grains, tunnelling aside, half is carried below 47 cm⁻¹ and nine tenths below 88, and the lowest three branches carry 73%. With tunnelling, the conductivity within such a grain is 1.68 W/(m K) along a, 1.68 along b and 0.52 along c. Tunnelling isn't calculated again for the mean values without four-phonon scattering and with one isotope of each element, but is held at 0.08 W/(m K).", "By the fitted force constants, the lowest optical mode at Γ is 63 cm⁻¹, moving the atoms mostly perpendicular to c, with 50% of its kinetic energy on Rb and 40% on Sb; and the lowest mode of the waves that double the cell, at Z, is 18 cm⁻¹, moving the atoms mostly perpendicular to c, with 50% of its kinetic energy on Sb, 26% on Rb and 23% on Mn. Under 40 cm⁻¹ the fit can be off by tens of cm⁻¹, and can hide a weak instability. A mode can be low because its atoms are heavy, so these shares needn't show which atom is held most loosely.", "A separate calculation of its harmonic spectrum, by frozen waves, found no imaginary mode at its own wavevectors."]}, "run_times": {"this_property": ["Drawing of randomly displaced supercells: 1 s on 4 vCPUs (AMD EPYC).", "r²SCAN+rVV10 single point, 58 runs (spin-polarised): from 9 s (36 atoms, 6 k-points) to 3.0 min (60 atoms, 18 k-points) on 16 vCPUs, summing to 32 min.", "PBEsol+U single point, 2 runs (12 atoms, spin-polarised): 10 s (32 k-points) and 22 s (128 k-points) on 4 vCPUs (Intel Xeon).", "PBEsol+U relaxation (12 atoms, 32 k-points, spin-polarised, 5 steps): 20 s on 4 vCPUs (Intel Xeon).", "PBEsol+U single point with band energies (12 atoms, 128 k-points, bands at 26 k-points, spin-polarised): 9 s on 16 vCPUs (Intel Xeon).", "PBEsol+U single point with band energies (12 atoms, 128 k-points, bands at 3 k-points, spin-polarised): 17 s on 4 vCPUs (Intel Xeon).", "PBEsol+U DFPT permittivity and Born charges with their ground state (12 atoms, 64 k-points, 300-point k-mesh for the density and further k-points of its own for the field's response, spin-polarised): 2.1 min on 32 vCPUs (Intel Xeon).", "phono3py and FourPhonon, phonon Boltzmann transport with three-phonon scattering and randomly sampled four-phonon processes, after a fit of force constants to given forces (6 atoms, 2,025 three-phonon q-points): 4.2 min on 16 vCPUs (AMD EPYC).", "Together these used 11 vCPU-hours."]}}